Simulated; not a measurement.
{"formula": "MgRh3In3", "space_group": "R-3m", "property": "plasma frequency and Fermi velocity", "method": {"name": "r²SCAN", "program": "The DFT code and BoltzTraP2 26.3.1", "known_error": "In our tests on 28 metals, its plasma frequencies missed the measured ones by 13% in the median and were mostly too high, most of all in the magnets Fe and FeSn, at 1.7 and 2.6 times the measured."}, "notes": ["BoltzTraP2 interpolated the bands from 1313 irreducible k-points. The sums over the Fermi surface are at 300 K, without spin–orbit coupling. The plasma frequency is Drude's, unscreened. All electrons are taken to have one mean free path λ, which isn't calculated. Correlations that make electrons heavier are left out.", "These are the figures of the magnetic order that is given, and can change much with that order."], "caution": "The crystal's structure or ground state is in some doubt; see the notes after the results.", "structure": {"cell": {"a": 8.947, "c": 5.457}, "sites": [["Mg", "3a", 0, 0, 0], ["Rh", "9d", 0.5, 0, 0.5], ["In", "9e", 0.5, 0, 0]], "relaxed_in": "r²SCAN", "starting_structure": "a calculated one from the Alexandria database"}, "values": {"plasma_frequency_eV": 3.86, "rms_fermi_velocity_1e5_m_per_s": 5.28, "resistivity_times_mean_free_path_1e-16_ohm_m2": 19.2, "lowest_plasma_frequency_eV": 3.8, "highest_plasma_frequency_eV": 3.97, "resistivity_times_mean_free_path_along_best_axis_1e-16_ohm_m2": 18.0, "resistivity_times_mean_free_path_along_worst_axis_1e-16_ohm_m2": 19.9, "spin_polarisation_of_current_percent": 9}, "ground_state": {"method": "r²SCAN", "program": "dft", "energy_above_hull_meV_per_atom": 17, "magnetic_order": "ferromagnetic"}, "notes_on_the_results": {"notes": ["The plasma frequency is 3.80 eV in the ab plane and 3.97 along c, with a root mean square of 3.86.", "The resistivity times λ is 19.9 × 10⁻¹⁶ Ω m² in the ab plane and 18.0 along c, with a harmonic mean of 19.2.", "The mean plasma frequency is 2.85 eV for the majority spin and 2.60 eV for the minority spin, which add in squares. In these sums the two spins have 0.22 and 0.15 states per eV and atom, with root-mean-square velocities of 5.04 and 5.64 × 10⁵ m/s. With one relaxation time, the current's spin polarisation is 9%, in favour of the majority spin.", "The remaining notes are on the crystal's structure and ground state.", "DFT often gives a metal weak moments that the real one lacks, so this one's may not be real."]}, "run_times": {"this_property": ["r²SCAN single point with band energies, 8 runs (7 atoms, 9×9×9 k-mesh, spin-polarised): from 10 s (bands at 80 k-points) to 32 s (bands at 657 k-points) on 16 vCPUs (AMD EPYC), summing to 2.8 min.", "BoltzTraP2, band interpolation and Boltzmann transport, 4 runs (7 atoms, 8 bands): from 12 s (189 irreducible k-points) to 23 s (1,313 irreducible k-points) on 4 vCPUs (AMD EPYC), summing to 62 s.", "Together these used 49 vCPU-minutes."]}}